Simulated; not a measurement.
{"formula": "Mg2Si", "space_group": "Fm-3m", "property": "sound speeds, the Debye temperature, and rough estimates of the thermal conductivity", "method": {"name": "Christoffel's equation for sound, starting from the crystal as relaxed in LAK", "program": "VASP 6.6.1", "run_in": "LAK", "by_quantity": ["Debye temperature, longitudinal speed of sound, transverse speed of sound: LAK, from the elastic constants"], "in_general": "The elastic constants, from strained cells in the ground state's own method, give the speeds and the Debye temperature. Cahill's model gives the conductivity of a glass, and Slack's formula a rough one for the crystal, with no scattering calculated and the anharmonicity guessed from Poisson's ratio. In our test on 51 measured crystals, with r²SCAN's elastic constants, Slack's was typically off by a factor of 2.6, either way. The ground state's own program gives the stresses. Our own scripts fit the elastic constants to them, and apply the published formulas."}, "values": {"longitudinal_sound_speed_of_a_polycrystal_in_km/s": 8.18, "shear_sound_speed_of_a_polycrystal_in_km/s": 5.23, "Debye_mean_of_the_sound_speeds_in_km/s": 5.75, "highest_sound_speed_in_any_direction_in_km/s": 8.2, "lowest_sound_speed_in_any_direction_in_km/s": 5.22, "acoustic_impedance_of_a_polycrystal_in_MRayl": 16.6, "Debye_temperature_from_the_elastic_constants_in_K": 620, "least_lattice_thermal_conductivity_at_300_K_by_Cahill's_model_in_W/(m_K)": 1.1, "lattice_thermal_conductivity_at_300_K_by_Slack's_formula_in_W/(m_K)": 70.9}, "structure": {"cell": {"a": 6.314}, "sites": [["Mg", "8c", 0.25, 0.25, 0.25], ["Si", "4a", 0, 0, 0]], "relaxed_in": "LAK", "starting_structure": "a measured one from the Crystallography Open Database"}, "notes_on_the_results": {"notes": ["Sound, from the elastic constants by VASP's LAK: in a polycrystal 8.18 km/s lengthwise and 5.23 in shear, from a bulk modulus of 61.8 GPa, a shear modulus of 55.3 GPa and a density of 2.02 g/cm³. Its acoustic impedance is 16.6 MRayl.", "The three waves' speeds in km/s are 8.20, 5.22 and 5.22 along a. Over all directions they range from 5.22 to 8.20.", "Debye temperature: 620 K, from a mean speed of 5.75 km/s, which is over the single crystal's directions and weights the slowest waves most.", "Cahill's model gives 1.10 W/(m K) at 300 K for the conductivity that its lattice would have as a glass, which is roughly the least that it could have.", "Slack's formula gives 71 W/(m K) at 300 K, for 3 atoms in the primitive cell and a Grüneisen parameter of 1.13, which is only guessed from Poisson's ratio, 0.16. No scattering of phonons was calculated."]}, "run_times": {"this_calculation": ["The learned potential PET-OMat, finite-difference Hessian to precondition DFT's relaxation, 2 runs (3 atoms): 11 s each on 4 vCPUs (AMD EPYC).", "VASP, LAK relaxation in a fixed cell for the elastic constants, 2 runs (3 atoms, 9×9×9 k-mesh, 2 steps): 47 to 57 s each on 16 vCPUs (AMD EPYC).", "Together these used 29 vCPU-minutes."]}}